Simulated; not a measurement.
{"formula": "Cu3NbSe4", "space_group": "P-43m", "property": "relaxed structure and ground state", "method": {"name": "PBEsol", "program": "VASP 6.6.1", "in_general": "The crystal is relaxed with density functional theory in VASP, a plane-wave PAW code, using PBEsol, a GGA functional, with spin. DFT starts from a learned potential's guess (PET-MAD or PET-OMat) where that lies near the starting structure, and from the starting structure too where the guess goes far. A few collinear magnetic orders are tried wherever a moment survives, and the relaxation keeps the starting symmetry unless such an order lowers it. All this is at 0 K, for perfectly ordered crystals, without zero-point energy, spin–orbit coupling, a Hubbard U or long-range dispersion forces. VASP gives the energies, forces and stresses, and our own optimiser moves the atoms and the cell, with the stress corrected for the finite cutoff."}, "structure": {"cell": {"a": 5.591}, "sites": [["Cu", "3c", 0, 0.5, 0.5], ["Nb", "1b", 0.5, 0.5, 0.5], ["Se", "4e", 0.2476, 0.2476, 0.2476]], "relaxed_in": "PBEsol", "starting_structure": "a calculated one from the Materials Project", "before_relaxation": {"space_group": "P-43m", "cell": {"a": 5.665}, "sites": [["Cu", "3c", 0, 0.5, 0.5], ["Nb", "1b", 0.5, 0.5, 0.5], ["Se", "4e", 0.2499, 0.2499, 0.2499]]}}, "values": {"volume_Å3_per_atom": 21.85, "density_g_per_cm3": 5.7, "formation_energy_eV_per_atom": -0.487, "band_gap_eV": 1.33, "least_direct_gap_eV": 1.78, "magnetic_order": "none"}, "notes_on_the_results": {"notes": ["Relaxed Cu₃NbSe₄: space group P-43m, 8 atoms in the primitive cell, 21.85 Å³ per atom, 5.70 g/cm³", "Neighbours: Cu has 4 Se at 2.43 Å and 2 Nb at 2.80 Å [CuSe₄ tetrahedron]. Nb has 4 Se at 2.44 Å and 6 Cu at 2.80 Å [NbSe₄ tetrahedron]. Se has 3 Cu at 2.43 Å and 1 Nb at 2.44 Å. The shortest Cu–Cu distance is 3.95 Å.", "Formation energy: −0.487 eV per atom, from fcc Cu (space group Fm-3m), bcc Nb (space group Im-3m) and trigonal Se (space group P3_121).", "Magnetism: no moments survive from a start with parallel spins.", "Band gap (PBEsol): 1.33 eV, indirect, from R to X. The least direct gap is 1.78 eV, at X."]}, "run_times": {"this_calculation": ["VASP, PBEsol single point, 2 runs (8 atoms): 21 s (32 k-points, spin-polarised, light settings) and 22 s (108 k-points) on 16 vCPUs.", "The learned potential PET-OMat, finite-difference Hessian to precondition DFT's relaxation (8 atoms): 10 s on 4 vCPUs (AMD EPYC).", "VASP, PBEsol relaxation (8 atoms, 32 k-points, 3 steps): 53 s on 16 vCPUs (AMD EPYC).", "VASP, PBEsol single point with band energies (8 atoms, 54 k-points, bands at 59 k-points): 30 s on 16 vCPUs (Intel Xeon).", "Together these used 34 vCPU-minutes."]}}